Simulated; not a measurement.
{"formula": "Ti3CTe", "space_group": "Cmcm", "property": "plasma frequency and Fermi velocity", "method": {"name": "r²SCAN", "program": "The DFT code and BoltzTraP2 26.3.1", "known_error": "In our tests on 28 metals, its plasma frequencies missed the measured ones by 13% in the median and were mostly too high, most of all in the magnets Fe and FeSn, at 1.7 and 2.6 times the measured."}, "notes": ["BoltzTraP2 interpolated the bands from 1572 irreducible k-points. The sums over the Fermi surface are at 300 K, without spin–orbit coupling. The plasma frequency is Drude's, unscreened. All electrons are taken to have one mean free path λ, which isn't calculated. Correlations that make electrons heavier are left out."], "structure": {"cell": {"a": 3.358, "b": 11.088, "c": 8.246}, "sites": [["Ti", "4c", 0, 0.0421, 0.25], ["Ti", "8f", 0, 0.3821, 0.0473], ["C", "4a", 0, 0, 0], ["Te", "4c", 0, 0.7442, 0.25]], "relaxed_in": "r²SCAN", "starting_structure": "a calculated one from the Alexandria database"}, "values": {"plasma_frequency_eV": 2.18, "rms_fermi_velocity_1e5_m_per_s": 2.22, "resistivity_times_mean_free_path_1e-16_ohm_m2": 24.5, "lowest_plasma_frequency_eV": 1.59, "highest_plasma_frequency_eV": 2.48, "resistivity_times_mean_free_path_along_best_axis_1e-16_ohm_m2": 19.8, "resistivity_times_mean_free_path_along_worst_axis_1e-16_ohm_m2": 43.1}, "ground_state": {"method": "r²SCAN", "program": "dft", "energy_above_hull_meV_per_atom": 37, "magnetic_order": "none"}, "notes_on_the_results": {"notes": ["The plasma frequency is 2.48 eV along c, 2.37 along a and 1.59 along b, with a root mean square of 2.18. On their own k-mesh, these sums have 0.57 states per eV and atom at the Fermi level.", "The resistivity times λ is 19.8 × 10⁻¹⁶ Ω m² along c, 20.5 along a and 43.1 along b, with a harmonic mean of 24.5."]}, "run_times": {"this_property": ["r²SCAN single point with band energies, 7 runs (10 atoms, 288 k-points): from 7 s (bands at 114 k-points) to 31 s (bands at 1,572 k-points) on 16 vCPUs, summing to 1.7 min.", "BoltzTraP2, band interpolation and Boltzmann transport, 4 runs (10 atoms, 8 bands): from 3 s (114 irreducible k-points) to 16 s (1,572 irreducible k-points) on 4 vCPUs (AMD EPYC), summing to 26 s.", "Together these used 29 vCPU-minutes."]}}